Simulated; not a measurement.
{"formula": "Tl2Te3", "space_group": "Cc", "property": "the band gap in LAK, TASK, mTASK or HLE17, semilocal stand-ins for a hybrid", "method": {"name": "a meta-GGA made for gaps, starting from the crystal as relaxed in r²SCAN+rVV10", "program": "VASP 6.6.1", "settings": {"functional": "TASK"}, "run_in": "TASK", "in_general": "Each meta-GGA is self-consistent on the ground state's structure and magnetic order, without spin–orbit coupling. In our tests against measured gaps, mean errors for s–p semiconductors and wide-gap insulators were: TASK +0.1 and −0.5 eV, mTASK +0.4 and +0.5, LAK −0.2 and −2.4, HLE17 −0.3 and −1.7, and r²SCAN −0.6 and −2.5. All were low for oxides with empty d shells, and TASK averaged −0.7 in oxides and fluorides. VASP gives the levels, and our own scripts find the band edges. Any check in GPAW calls Libxc through a wrapper of our own for LAK and HLE17, and makes some of its PAW files afresh.", "caveats": ["With Tl, Pb or Bi, TASK's gaps lay 0.9 eV over the measured ones on average in our 15 tests, partly for want of spin–orbit coupling."]}, "notes": ["With Tl, Pb or Bi, TASK's gaps lay 0.9 eV over the measured ones on average in our 15 tests, partly for want of spin–orbit coupling."], "values": {"band_gap_in_TASK_in_eV": 0.83, "excess_of_the_least_direct_gap_over_the_band_gap_in_TASK_in_eV": 0.36}, "structure": {"cell": {"a": 12.005, "b": 6.732, "c": 10.298, "beta": 123}, "sites": [["Tl", "4a", 0, 0.0127, 0], ["Tl", "4a", 0.0747, 0.4112, 0.7403], ["Te", "4a", 0.266, 0.2326, 0.5206], ["Te", "4a", 0.2852, 0.3537, 0.1375], ["Te", "4a", 0.3308, 0.0511, 0.8013]], "relaxed_in": "r²SCAN+rVV10", "starting_structure": "a calculated one from the Materials Project"}, "notes_on_the_results": {"notes": ["Band gap in TASK, by VASP, on the structure that r²SCAN+rVV10 gave: 0.83 eV, indirect, from a point near k = (0.42, 0, −0.58) to a point near k = (0, 0.43, 0). The least direct gap is 1.18 eV, at a point near k = (0.07, 0.53, 0). Here k is in the reciprocal axes of the conventional cell.", "Band gap in r²SCAN+rVV10 itself, by our DFT code in the ground state: 0.51 eV, indirect, from a point near k = (0.42, 0, −0.56) to a point near k = (0, 0.44, 0)."]}, "run_times": {"this_calculation": ["VASP, TASK ground state and band-edge search (10 atoms, 60 k-points): 7.3 min on 16 vCPUs (Intel Xeon)."]}}